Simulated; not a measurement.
{"formula": "Rb2NaInCl6", "space_group": "Fm-3m", "property": "band gap", "method": {"name": "HSE06, without phonons or spin–orbit coupling, but for the values that name the coupling", "program": "dft"}, "values": {"band_gap_eV": 4.64, "gap_type": "direct", "valence_top_at": "Γ", "conduction_bottom_at": "Γ", "least_direct_gap_eV": 4.64, "band_gap_with_spin_orbit_eV": 4.62}, "structure": {"cell": {"a": 10.342}, "sites": [["Rb", "8c", 0.25, 0.25, 0.25], ["Na", "4a", 0, 0, 0], ["In", "4b", 0.5, 0.5, 0.5], ["Cl", "24e", 0.2578, 0, 0]], "relaxed_in": "r²SCAN+rVV10", "starting_structure": "a calculated one from the Materials Project"}, "ground_state": {"method": "r²SCAN+rVV10", "program": "dft", "energy_above_hull_meV_per_atom": 7, "band_gap_eV": 3.84, "magnetic_order": "none"}, "notes_on_the_results": {"notes": ["The gap with spin–orbit coupling is HSE06's, less the 0.02 eV that the coupling takes from the gap in r²SCAN on this structure.", "The remaining notes are on the crystal's structure and ground state.", "The crystal lies 7 meV per atom above another structure of this formula, one from Alexandria in space group P2_1/c."], "on_the_method": {"known_error": "In our tests on ten ionic halides to which it gave 4 to 6 eV, HSE06 was 1.1 to 2.6 eV narrower than the measured band gap."}}, "run_times": {"this_property": ["HSE06 single point with band energies (10 atoms, 3×3×3 k-mesh, bands at 3 k-points): 13 s on 16 vCPUs (AMD EPYC).", "r²SCAN single point, 2 runs (10 atoms): 5 s (4×4×4 k-mesh) and 5 s (5×5×5 k-mesh) on 4 vCPUs (AMD EPYC).", "r²SCAN single point with band energies, 2 runs (10 atoms, 4×4×4 k-mesh): 6 s (bands at 2 k-points) and 7 s (bands at 20 k-points) on 4 vCPUs (AMD EPYC).", "r²SCAN+SOC single point with band energies (10 atoms, 4×4×4 k-mesh, with a search for the band edges over many further k-points): 6 s on 16 vCPUs (AMD EPYC).", "Together these used 6.6 vCPU-minutes.", "Of these, the runs added for a study of the band edges with spin–orbit coupling (methods run: r²SCAN, r²SCAN+SOC) used 3.1 vCPU-minutes.", "A calculation may also rest on runs that weren't added for it."]}}